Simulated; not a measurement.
{"formula": "AgFeO2", "space_group": "C2/c", "property": "lattice thermal conductivity", "of": {"temperature_K": 600}, "method": {"name": "the phonons' Boltzmann equation with three-phonon, four-phonon and isotope scattering but none by spins, and wave-like tunnelling between branches, on forces from r²SCAN+U", "program": "The DFT code, phono3py 4.13 and FourPhonon 1.3, with our own scripts for the force constants", "known_error": "In our test of r²SCAN near 300 K on 7 crystals with such strongly damped phonons, it was typically a factor of 1.4 from the measured value, and mostly too low. None of those was a metal or a magnet, or held hydrogen."}, "notes": ["The crystal is taken as perfectly ordered, and any mixing of its elements on one kind of site, as in a solid solution, would usually lower the conductivity, and greatly if their masses differ widely.", "The conductivity is a mean over directions, for the perfect lattice as it is at 0 K, whether or not that survives to this temperature.", "The force constants were fitted to the forces in 86 randomly displaced supercells, with Born charges found by perturbation theory with PBEsol+U, on the crystal as relaxed in that, with a U of 3.5 eV on Fe.", "The strongest bonds set the cubic forces' share, which says little of a loosely held atom.", "The carriers' medians are weighted by the heat that each mode carries, and that of the free path needn't be the product of the other two. These medians follow whichever modes still carry the heat, so more scattering can raise them.", "Branches are counted from the lowest at each wavevector.", "The phonons' mesh has 1,530 wavevectors, and a listed mode's share of the heat is that of all its equivalent wavevectors together. The modes nearest Γ also stand for the longer waves that the mesh misses, so their shares, and those of the lowest frequencies, depend on the mesh. The four-phonon rates are sampled at random, so the lifetime and share of a mode that is scattered mostly that way can be far off.", "Tunnelling between branches is in the conductivity, and is left out of the shares of the heat and of the medians.", "The heat capacity and the diffusivity too are the vibrations' alone.", "Wavevectors q are in the reciprocal axes of the conventional cell.", "The remaining notes are on the crystal's structure and ground state.", "A non-collinear magnetic order, of which none was calculated, may be lower.", "In our tests on oxides, the gap in r²SCAN with a U missed measured ones by 0.5 eV on average, and was about as often too wide as too narrow.", "r²SCAN+U can choose the wrong magnetic order, or give one to a crystal that really has none."], "caution": "Some of these results are doubtful; see the notes after them.", "values": {"conductivity_W_per_m_K": 4.0, "conductivity_by_axis_W_per_m_K": {"a": 3.4, "b": 4.1, "c": 4.7}, "principal_conductivities_W_per_m_K": [3.0, 4.1, 4.8], "isotopically_pure_conductivity_W_per_m_K": 4.0, "conductivity_in_100_nm_grains_W_per_m_K": 3.7, "conductivity_by_axis_within_one_100_nm_grain_W_per_m_K": {"a": 3.0, "b": 3.9, "c": 4.4}, "frequency_below_which_heat_is_carried_in_100_nm_grains_cm-1": {"50%": 110, "90%": 275}, "percent_of_heat_by_the_lowest_three_branches_in_100_nm_grains": 26, "lattice_thermal_diffusivity_mm2_per_s": 1.2, "isochoric_heat_capacity_MJ_per_m3_K": 3.19, "heat_carriers": {"median_free_path_nm": 4.5, "median_speed_km_per_s": 3.1, "median_lifetime_ps": 1.5, "percent_of_heat_capacity_that_carries_half_the_heat": 5.1}, "frequency_below_which_heat_is_carried_cm-1": {"50%": 105, "90%": 269}, "percent_of_heat_by_frequency_cm-1": {"0 to 50": 15, "50 to 100": 30, "100 to 150": 23, "150 to 200": 10, "200 to 250": 9, "250 to 300": 5, "300 to 350": 2, "350 to 400": 1, "over 400": 4}, "percent_of_heat_by_branch": {"1": 8, "2": 7, "3": 13, "4": 16, "5": 13, "6": 10, "7 to 24": 34}, "modes_that_carry_the_most_heat": [{"branch": 4, "at": "q = (1/5, 0, 0)", "equivalent_wavevectors": 2, "frequency_cm-1": 39, "speed_km_per_s": 6.9, "lifetime_ps": 13, "percent_of_heat": 1.6}, {"branch": 4, "at": "q = (1/5, 1/17, 0)", "equivalent_wavevectors": 4, "frequency_cm-1": 45, "speed_km_per_s": 4.7, "lifetime_ps": 7.8, "percent_of_heat": 0.9}, {"branch": 3, "at": "q = (1/5, 0, −1/9)", "equivalent_wavevectors": 2, "frequency_cm-1": 25, "speed_km_per_s": 5.3, "lifetime_ps": 9.8, "percent_of_heat": 0.9}, {"branch": 1, "at": "q = (1/5, 0, 0)", "equivalent_wavevectors": 2, "frequency_cm-1": 8, "speed_km_per_s": 1.4, "lifetime_ps": 170, "percent_of_heat": 0.8}, {"branch": 3, "at": "q = (0, 0, 1/9)", "equivalent_wavevectors": 2, "frequency_cm-1": 19, "speed_km_per_s": 2.4, "lifetime_ps": 41, "percent_of_heat": 0.8}, {"branch": 4, "at": "q = (2/5, 1/17, −1/9)", "equivalent_wavevectors": 4, "frequency_cm-1": 63, "speed_km_per_s": 4.5, "lifetime_ps": 6.5, "percent_of_heat": 0.6}, {"branch": 4, "at": "q = (0, 1/17, 0)", "equivalent_wavevectors": 2, "frequency_cm-1": 35, "speed_km_per_s": 4.1, "lifetime_ps": 10, "percent_of_heat": 0.6}, {"branch": 4, "at": "q = (2/5, 0, −1/9)", "equivalent_wavevectors": 2, "frequency_cm-1": 64, "speed_km_per_s": 5.8, "lifetime_ps": 7.2, "percent_of_heat": 0.5}], "heat_capacity_weighted_anharmonic_linewidth_percent_of_frequency": 7.2, "cubic_forces_at_classical_thermal_displacements_percent_of_harmonic": 28, "four_phonon_percent_of_heat_carrying_phonons_scattering": 19, "tunnelling_percent_of_conductivity": 13}, "structure": {"cell": {"a": 12.737, "b": 3, "c": 5.426, "beta": 108.12}, "sites": [["Ag", "4a", 0, 0, 0], ["Fe", "4c", 0.25, 0.25, 0], ["O", "8f", 0.1654, 0.2414, 0.6073]], "relaxed_in": "r²SCAN+U (U = 2.5 eV on Fe)", "starting_structure": "a calculated one from the Alexandria database"}, "ground_state": {"method": "r²SCAN+U", "program": "dft", "energy_above_hull_meV_per_atom": 54, "magnetic_order": "antiferromagnetic"}, "notes_on_the_results": {"notes": ["The direction of the lowest principal value lies 11° from the normal to b and c.", "The forces are those of the antiferromagnetic state that was calculated, at 0 K. Its spins then have less symmetry than the crystal, so the fit averages the force constants over their domains, and misses the harmonic forces by 2.6%. Heat that the spins carry is left out, and so is their scattering of phonons. That scattering would lower the lattice's part, above all where the spins are disordered. In our test at 300 K, MnF₂, MnO and MnTe, and NiO and Fe₂O₃ with a U, came out at 0.7 to 1.4 times their measured conductivities, but Cr₂O₃ at 3.4 times.", "The conductivity would be 36% higher without four-phonon scattering, and 4% lower in the relaxation-time approximation.", "Our own correction for the longest sound waves, which phono3py's mesh samples poorly, gives 3% of the conductivity.", "The grains' walls are taken to scatter every phonon. The conductivity in grains includes 0.50 W/(m K) of tunnelling, which was calculated again with the walls' scattering added to the modes' widths. The values by axis within one grain include tunnelling.", "Tunnelling isn't calculated again for the mean values without four-phonon scattering and with one isotope of each element, but is held at 0.50 W/(m K).", "By the fitted force constants, the lowest optical mode at Γ is 13 cm⁻¹, moving the atoms mostly along b, with 98% of its kinetic energy on Ag; and the lowest mode of the waves that double the cell, at the zone-boundary point q = (1, 0, 0), is 19 cm⁻¹, moving the atoms mostly along b, with 100% of its kinetic energy on Ag. Under 40 cm⁻¹ the fit can be off by tens of cm⁻¹, and can hide a weak instability. A mode can be low because its atoms are heavy, so these shares needn't show which atom is held most loosely.", "At 600 K its phonons are strongly damped. Heat then also shifts their frequencies, which is left out, and can change the value by a third or more.", "A separate calculation of its harmonic spectrum, by frozen waves, found no imaginary mode at its own wavevectors.", "The remaining notes are on the crystal's structure and ground state.", "The crystal lies 54 meV per atom above another structure of this formula, a measured one (COD 4331398) in space group R-3m."]}, "run_times": {"this_property": ["Drawing of randomly displaced supercells: 2 s on 4 vCPUs (AMD EPYC).", "r²SCAN+U single point, 90 runs (spin-polarised): from 11 s (48 atoms, 2×2×2 k-mesh) to 2.1 min (80 atoms, 12 k-points) on 16 vCPUs, summing to 60 min.", "PBEsol+U single point (16 atoms, 54 k-points, spin-polarised): 20 s on 4 vCPUs (Intel Xeon).", "PBEsol+U single point, 2 runs (16 atoms, spin-polarised): 13 s (320 k-points) and 15 s (225 k-points) on 16 vCPUs.", "PBEsol+U relaxation (16 atoms, 120 k-points, spin-polarised, 6 steps): 53 s on 16 vCPUs (Intel Xeon).", "PBEsol+U single point with band energies, 2 runs (16 atoms, 225 k-points, spin-polarised): 24 s (bands at 51 k-points) and 87 s (bands at 184 k-points) on 16 vCPUs (Intel Xeon).", "PBEsol+U DFPT permittivity and Born charges with their ground state (16 atoms, 135 k-points, further k-points of its own for the field's response, spin-polarised): 61 s on 16 vCPUs (Intel Xeon).", "phono3py and FourPhonon, phonon Boltzmann transport with three-phonon scattering and randomly sampled four-phonon processes, after a fit of force constants to given forces (8 atoms, 1,530 three-phonon q-points): 7.3 min on 16 vCPUs (AMD EPYC).", "Together these used 19 vCPU-hours."]}}